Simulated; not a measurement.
{"formula": "Cd3Te2Se", "space_group": "Cc", "property": "point defect", "of": {"defect": "F on Se's site"}, "method": {"name": "DD-RSH-CAM supercell at one k-point, with the atoms held where r²SCAN+rVV10 left them after a search in PBEsol, and corrected for its size", "program": "VASP 6.6.1, with our DFT code for the band gap and the permittivities, and pydefect 0.10.1 for the correction", "known_error": "Seventeen donors' levels were 0.19 eV from measured ones on average, but the six deeper than 0.1 eV were 0.4 off and the worst 1.7."}, "notes": ["Charges from +1 to −1 were calculated, in a supercell of 48 atoms whose images lie 11.9 Å apart. There, at one mean-value k-point, away from Γ, VASP relaxed eleven defect structures with PBEsol, and then, with r²SCAN+rVV10, the best at each charge that the defect held. A relaxation stops, often at its first step in the second functional, once it is predicted to gain under 4 meV more in the first or 8 meV in the second, and that gain is counted. One that runs out of steps may have up to 50 meV left. The size correction (after Kumagai and Oba) uses a static permittivity of 10.4.", "Only the nearest neighbours are listed, so longer bonds may be left out.", "The remaining notes are on the crystal's structure and ground state.", "Without spin–orbit coupling, a narrow gap in r²SCAN+rVV10 of a compound of Sb, Te, Hg or Tl can be too wide as well as too narrow.", "With spin–orbit coupling a gap in r²SCAN+rVV10 is usually too narrow, so it needn't be nearer the real one than the gap without."], "structure": {"cell": {"a": 7.808, "b": 13.531, "c": 7.801, "beta": 109.37}, "sites": [["Cd", "4a", 0, 0.0756, 0], ["Cd", "4a", 0.0038, 0.2404, 0.5182], ["Cd", "4a", 0.0236, 0.4164, 0.0196], ["Te", "4a", 0.3831, 0.0846, 0.1373], ["Te", "4a", 0.3844, 0.2533, 0.6368], ["Se", "4a", 0.3839, 0.42, 0.138]], "relaxed_in": "r²SCAN+rVV10", "starting_structure": "a calculated one from the Alexandria database"}, "values": {"host_band_gap_eV": 1.88, "stable_charges": [1, -1], "transition_levels": [{"charges": "+1/-1", "above_valence_band_eV": 1.68, "below_conduction_band_eV": 0.2}]}, "ground_state": {"method": "r²SCAN+rVV10", "program": "our DFT code", "energy_above_hull_meV_per_atom": 7, "magnetic_order": "none"}, "notes_on_the_results": {"notes": ["VASP then ran DD-RSH-CAM on three of the defect's structures and on the perfect cell, with the atoms held. Those are the states that were stable in r²SCAN or might become so, and the hybrid hasn't tested any other charge. The valence-band top is the perfect cell's highest level, moved by r²SCAN's step from its k-point to the true top, and the gap of 1.9 eV is DD-RSH-CAM's by our DFT code. These values leave out spin–orbit coupling, which narrows the ground state's gap by 0.21 eV. DD-RSH-CAM's share of exact exchange falls from 100% at short range to 14% at long range, which is the inverse of the crystal's electronic permittivity, and is half way between at 0.4 Å.", "As the Fermi level rises through the gap, the defect's charge goes from +1 to −1. (+1/−1) lies 1.68 eV above the valence-band top and 0.20 eV below the conduction-band bottom. It takes more than one electron at once (negative U), and there the charge 0 lies 0.19 eV higher by a hydrogen-like estimate.", "Counting from the valence-band top, the study from r²SCAN+rVV10's energies, in HSE06's gap of 1.5 eV, has (+1/−1) at 1.27 eV. That puts (+1/−1) 0.20 eV below HSE06's conduction-band bottom.", "At a charge of +1, it has 3 Cd at 2.37 to 2.42 Å, where Se had 4 Cd at 2.66 Å (of which 1 Cd is now 4.20 Å away), and lies 0.7 Å off the site, and one Cd atom has moved 0.8 Å away from the defect's site. At a charge of −1, it has 3 Cd at 2.22 to 2.57 Å, where Se had 4 Cd at 2.66 Å (of which 1 Cd is now 3.28 Å away), and lies 1.2 Å off the site, and one Cd atom has moved 0.9 Å towards the defect's site."]}, "run_times": {"this_property": ["Our DFT code, r²SCAN DFPT permittivity and Born charges with their ground state (12 atoms, 4×4×4 k-mesh, 6×6×6 k-mesh for the density and further k-points of its own for the field's response): 8.2 min on 16 vCPUs (Intel Xeon).", "Our DFT code, RPA@r²SCAN dielectric matrix at one q-point with its ground state (12 atoms, 1 k-point, 1,622 empty bands, 150 eV screening cutoff): 39 s on 16 vCPUs (AMD EPYC).", "Our DFT code, DD-RSH-CAM single point (12 atoms, 36 k-points): 2.8 min on 16 vCPUs (AMD EPYC).", "Our DFT code, r²SCAN single point, 2 runs (12 atoms): 49 s (3×3×3 k-mesh) and 52 s (108 k-points) on 4 vCPUs.", "Our DFT code, r²SCAN single point with band energies, 2 runs (12 atoms, 3×3×3 k-mesh): 15 s (bands at 5 k-points) and 65 s (bands at 80 k-points) on 4 vCPUs.", "Our DFT code, HSE06 single point (12 atoms, 36 k-points): 3.1 min on 16 vCPUs (AMD EPYC).", "Our DFT code, r²SCAN single point with band energies (12 atoms, 60 k-points, bands at 4 k-points): 60 s on 4 vCPUs (Intel Xeon Platinum 8259CL).", "Our DFT code, r²SCAN DFPT Γ-point phonons, permittivity and Born charges with their ground state (12 atoms, 4×4×4 k-mesh, 6×6×6 k-mesh for the density and further k-points of its own for the field's response): 17 s on one H100 GPU.", "pydefect, finite-size charge corrections, 12 runs: 2 to 3 s each on 4 vCPUs, summing to 25 s.", "Its runs, timed or not, include those on the perfect crystal, and the semilocal search for the defect's structures."]}}